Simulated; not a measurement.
{"formula": "CdZn3S4", "space_group": "P-43m", "property": "point defect", "of": {"defect": "Cd on Zn's site"}, "method": {"name": "HSE06 supercell at one k-point, with the atoms held where r²SCAN left them after a search in PBEsol, and corrected for its size", "program": "VASP 6.6.1, with our DFT code for the band gap and the permittivities, and pydefect 0.10.1 for the correction", "known_error": "This sort of defect wasn't checked systematically, but donors' levels deeper than 0.1 eV were 0.3 eV from measured ones on average, and anion vacancies' 0.5 eV."}, "notes": ["VASP then ran HSE06 on one of the defect's structures and on the perfect cell, with the atoms held. Those are the states that were stable in r²SCAN or might become so, and the hybrid hasn't tested any other charge. The valence-band top is the perfect cell's highest level, moved by r²SCAN's step from its k-point to the true top, and the gap of 2.9 eV is HSE06's by our DFT code.", "An electron that might trap itself beside it wasn't sought. Only the nearest neighbours are listed, so longer bonds may be left out.", "The remaining notes are on the crystal's structure and ground state.", "The gap in r²SCAN is typically 20 to 30% too narrow, by our tests."], "caution": "Some of these results are doubtful; see the notes after them.", "structure": {"cell": {"a": 5.511}, "sites": [["Cd", "1a", 0, 0, 0], ["Zn", "3c", 0, 0.5, 0.5], ["S", "4e", 0.2625, 0.2625, 0.2625]], "relaxed_in": "r²SCAN", "starting_structure": "a calculated one from the Materials Project"}, "values": {"host_band_gap_eV": 2.94, "stable_charges": [0], "transition_levels": []}, "ground_state": {"method": "r²SCAN", "program": "our DFT code", "energy_above_hull_meV_per_atom": 18, "magnetic_order": "none"}, "notes_on_the_results": {"notes": ["Charges from +2 to −2 were calculated, in a supercell of 48 atoms whose images lie 9.5 Å apart. There, at one mean-value k-point, away from Γ, VASP relaxed 17 defect structures with PBEsol, and then, with r²SCAN, the best at each charge that the defect held. A relaxation stops, often at its first step in the second functional, once it is predicted to gain under 4 meV more in the first or 8 meV in the second, and that gain is counted. One that runs out of steps may have up to 50 meV left. The size correction (after Kumagai and Oba) uses a static permittivity of 8.8.", "The defect is neutral at every Fermi level, with no level found in the gap. No positive state was found to be stable in the gap. No negative state was found to be stable in the gap.", "Counting from the valence-band top, the study from r²SCAN's energies, in the same gap, has no level in the gap.", "At a charge of 0, it has 4 S at 2.51 Å, where Zn had 4 S at 2.35 Å.", "HSE06 often makes so wide a gap too narrow, by a few tenths of an eV or, in the widest, by over 2 eV, so levels may lie further from one edge or both than is given, and one just inside the true gap may be missed."]}, "run_times": {"this_property": ["Our DFT code, r²SCAN single point (8 atoms, 54 k-points): 9 s on 4 vCPUs (Intel Xeon).", "Our DFT code, HSE06 single point with band energies (8 atoms, 54 k-points, bands at 1 k-point): 18 s on 16 vCPUs (AMD EPYC).", "Our DFT code, r²SCAN single point with band energies (8 atoms, 108 k-points, bands at 4 k-points): 9 s on 4 vCPUs (AMD EPYC).", "Our DFT code, r²SCAN DFPT Γ-point phonons, permittivity and Born charges with their ground state (8 atoms, 5×5×5 k-mesh, further k-points of its own for the field's response): 16 s on 16 vCPUs (AMD EPYC).", "pydefect, finite-size charge corrections, 18 runs: 2 to 3 s each on 4 vCPUs, summing to 39 s.", "Its runs, timed or not, include those on the perfect crystal, and the semilocal search for the defect's structures."]}}